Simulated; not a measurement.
{"film": "amorphous In–Ge oxide (In:Ge = 5:1)", "defect": "one added H", "series": "Added H atoms in amorphous In–Ge oxide (In:Ge = 5:1), from site to site", "method": "Plane-wave PAW DFT in our DFT code, at the one k-point (¼, ¼, ¼) and at the film's own fixed lattice. r²SCAN found the structures, with the middle of a smooth cutoff at 330 eV in the searches and then at 540 eV. HSE06, DD-PBE0 and HISS are single points at those structures, at 510 eV. DD-PBE0 has 1/ε∞ = 0.26 of exact exchange, by the film's calculated ε∞, and HISS is a double range-separated hybrid. An even number of electrons was relaxed without spin, and then tested for a lower magnetic state in r²SCAN, but in the hybrids only at saddles with a narrow gap. \"HSE06, relaxed\" is no single point, but has each structure converged again in HSE06. At each charge DFT relaxed starting structures about the site, and for a full shell that stayed there a learned potential proposed more. The lowest form at the site was taken, which needn't be the lowest in the cell. Where hops were searched, it then settled, step by step, into any lower minimum that it reaches with its electrons kept, either over less than 0.2 eV or, if that minimum is no hop away, by a way no higher than its lowest hop. Values are for the settled form unless they say otherwise. H was searched throughout one sphere, of radius 3.5 Å about an O, so its forms lie at different places. At +1 it's a hydroxyl. At −1 it was searched as H⁻ on metal, and separately as a hydroxyl beside two electrons that metals trap within 4.2 Å of the H, and a level takes the lower of those in each method unless it says otherwise. That second search mostly began by drawing two metals together as the O between them made way, or by making room for a lone pair on any Sn, Sb or Ge. It had no learned potential, hops or settling, so how fast its form arises is unknown, and charge 0 wasn't started from it. A hop moves an O or H by over 1.5 Å to another site, or changes what an H is bonded to. It keeps any trapped electrons at every minimum and saddle on its way, and in r²SCAN has a barrier back of at least 0.15 eV. Its barrier is r²SCAN's highest saddle over the start, with no zero-point energy or correction for images. Where it has several, those within 0.1 eV of that one were tested too, and some lower ones, as where its prefactor is large. Its rate adds the waiting time over any of them that lengthens the wait by a quarter or more in some method. An untested one may still be the slowest. A rate is along that one way, and counts no time in any minimum but the start. A hop's end may fall further. A single hop may be undone, so these aren't the activation energies of diffusion. Climbing-image nudged elastic bands (NEBs) ran towards the likeliest neighbouring minima. A saddle was sought at each hump, and any that converged was relaxed down both sides, until saddles, or NEBs with no hump, joined the two ends, or a few rounds had run. The lowest hops found are given, with each sort of end in turn. Rates are from harmonic transition-state theory with quantum modes and no thermal expansion, times Skodje and Truhlar's tunnelling factor for a parabolic barrier. A prefactor is one saddle's rate divided by exp(−barrier/kT), so it includes the zero-point energy, which the barrier leaves out. Every method's rate has r²SCAN's prefactor, in which any other mode within 15 cm⁻¹ of zero counts as 15. The modes are the whole cell's, at the lower cutoff. Structures and charges are r²SCAN's. A metal counts as bonded to O and to H within 2.65 and 2.45 Å for In and 2.35 and 2.1 Å for Ge. A bond to O is broken or made if it passes that by 0.15 Å on both sides. Coordinates are in Å from the O, the vacant site, the H or the middle of two H.", "film's_making": "The film is modelled by 6 cubic and periodic cells of 155 atoms, with no surface and no hydrogen of their own. They're fully oxidised (In at +3, Ge at +4), so no cation dopes them, and they have no carriers. A learned potential cooled each from a melt, at 30 K/ps from 1,900 to 700 K, at no pressure. Its cations began mixed at random, and cells so small can't show whether they would separate. 1 more of this film's cells was dropped for beginning to crystallise. r²SCAN relaxed the cells to zero pressure, though a cube keeps a shear stress, mostly of 1 to 2 GPa, and aged them: it put a vacancy (neutral, and +2) or a proton at each O, or a hydride beside each metal atom, relaxed, undid that and relaxed again, and kept forms that were over 0.04 eV lower with no O–O or metal–metal bond. A wider search can still find lower ones. A sputtered or ALD film isn't made so, and its structure may differ.", "known_errors": "A random sample of defects was repeated, across some tens of amorphous oxides of In or Sn with various other cations. At the same structures, 55 r²SCAN barriers differed in VASP by 0.04 eV (root mean square; 5% of their mean). Against the RPA at the same structures, 227 barriers differed by 14% of their mean in r²SCAN, 8% in HSE06, 7% in DD-PBE0 and 18% in HISS (root mean squares). On average r²SCAN's were 7% lower, and HISS's 7% higher. The following tests are of the same methods in amorphous In–Ga–Zn oxides, and not in this film. At 34 sites r²SCAN's search was repeated with twice the effort and another seed. Of their 50 lowest barriers, 37 stayed within 0.05 eV. The rest moved by a median of 24%, and three several-fold, mostly as the defect began in another form. At the full cutoff and with opposite finite differences, 12 hops' r²SCAN prefactors moved by 0.08 of a decade (root mean square; 20%), but the harmonic approximation itself wasn't tested. Converged again in cells eight times as large, in r²SCAN at the lower cutoff, 61 barriers moved by 0.10 eV (root mean square; 12% of their mean), and most where the defect rearranges the film widely. Nine more had saddles whose filled level lay over r²SCAN's conduction edge or within 0.3 eV of it, and at least four of those ionised. Even with their electrons kept at the defect, the nine fell by 25% on average (17% in HSE06 at those structures), and two by over 75%. ", "lab_check": "Nothing that this method gives for defects in this film has been checked against measurements. Against six measured amorphous oxides with Sn or Mg, HSE06's gaps were on average 31% too narrow, and HISS's and DD-PBE0's 12 and 15% off (root mean squares). What follows is of the same method in oxides of In, Ga and Zn alone. We found no measurement of single hops in a film, or of H⁻'s, so only H⁺'s long-range diffusion was tested. For H⁺ in crystalline In₂O₃, HSE06's diffusivity at 450 °C was 6 times the measured one, within our bar of 30 times, but its activation energy was 44% (0.21 eV) too high, which misses our bar of 25%. In amorphous InGaZnO₄, HSE06's diffusivity (a geometric mean of eight cells) was off from four measured ones by a factor of 12 (from the logarithms' root mean square), within the bar of 30, being about 12 times too low at 100 °C and 19 times too high at 400. Its activation energy was 54% (0.44 eV) over the slope through those four, which misses the bar of 25%, and the other methods' were 46 to 68% over. The search was widened after the first comparison, in which HSE06 had a factor of 14 and 61%. The four are from one study, by way of a later paper's figure, of films rich in H whose ratio we took to be 1:1:1, and don't lie on one line: deuterium's slope up to 200 °C is 0.89 eV, and H's from 300 °C is 1.29. In crystalline ZnO, where we set no bar as measured slopes disagree, HSE06's diffusivity at 300 °C was about 85 times two measured ones, which traps may lower. Models of films' anneals and transistors' drift that were built on like calculations have missed their tests against measurements.", "cell": {"atoms": "In50 Ge10 O95", "side_Å": 12.7, "film's_density_g/cm³": 6.45}, "site": "cell 6, site 135, an O that was chosen at random, apart from its cell's others", "charges": [{"charge": "+1", "start": {"hydrogen_is": "a hydroxyl", "hydrogen": [{"nearest_O_Å": 0.973, "next_O_Å": 2.22, "between_those_O_Å": 2.88, "nearest_O's_metals": "In at 2.28 Å (6 O), In at 2.29 Å (5 O), In at 2.35 Å (6 O)", "Bader_charge_e": 0.59}]}, "search": "19 relaxations at neighbouring places, 19 NEBs and 24 saddles", "hops": [{"hop": "the proton moves to another O", "saddles_on_the_way": 1, "H_moves_Å": [2.73], "film's_change": {"furthest_move": "O by 0.69 Å", "move_over_0.5_Å": "2 O", "bonds_broken": "3 In–O", "bonds_made": "3 In–O and 1 Ge–O"}, "saddle": {"its_unstable_mode_moves_most": "H", "hydrogen": [{"nearest_O_Å": 1.113, "next_O_Å": 1.42, "between_those_O_Å": 2.53, "nearest_O's_metals": "Ge at 1.88 Å (4 O), In at 2.18 Å (6 O), In at 2.60 Å (6 O)", "Bader_charge_e": 0.62}], "atoms_within_3.5_Å_of_the_moving_H_xyz": "H 0.00 0.00 0.00; O 1.10 -0.03 -0.14; O -1.41 0.04 0.13; In -1.32 -1.17 -1.68; O -0.59 -2.44 -0.21; Ge 1.76 -0.79 -1.73; O 0.35 -0.16 -2.62; In 2.06 -0.60 1.73; In 1.04 2.56 0.12; In -1.66 -1.68 1.48; O 1.80 1.57 1.85; O -0.80 2.80 0.98; In -2.48 1.99 -0.06; O 0.13 -1.40 2.85; O 1.81 -2.50 -1.46; O -0.72 1.18 3.15; O -1.94 1.98 -2.11", "imaginary_wavenumber_cm⁻¹": 352}, "end": {"hydrogen_is": "a hydroxyl", "hydrogen": [{"nearest_O_Å": 1.018, "next_O_Å": 1.57, "between_those_O_Å": 2.56, "nearest_O's_metals": "Ge at 1.97 Å (5 O), In at 2.11 Å (5 O)", "Bader_charge_e": 0.62}]}, "end_over_the_start_eV": {"r²SCAN": 0.21, "HSE06": 0.25, "DD-PBE0": 0.27, "HISS": 0.43, "HSE06, relaxed": 0.24}, "barrier_eV": {"r²SCAN": 0.65, "HSE06": 0.64, "DD-PBE0": 0.66, "HISS": 0.72, "HSE06, relaxed": 0.63}, "barrier's_range_across_methods": {"eV": 0.09, "percent_of_their_mean": 14}, "repeats": [{"method": "Exact exchange with RPA correlation in our DFT code, on r²SCAN's orbitals, with a screening cutoff of 200 eV and at the same k-point and structures. The program warns of so coarse a mesh, but in one InGaZnO₄ cell a 2×2×2 one moved a level and two barriers by under 0.01 eV (about 1% of a barrier).", "barrier_eV": 0.69}], "zero-point_change_eV": -0.08, "rates": {"100 °C": {"prefactor_THz": 28.0, "log10_of_the_rate_per_second": {"r²SCAN": 4.6, "HSE06": 4.7, "DD-PBE0": 4.6, "HISS": 3.7, "HSE06, relaxed": 4.9}, "range_in_decades": 1.2, "H's_rate_over_D's": 2.5}, "250 °C": {"prefactor_THz": 13.0, "log10_of_the_rate_per_second": {"r²SCAN": 6.8, "HSE06": 6.9, "DD-PBE0": 6.8, "HISS": 6.1, "HSE06, relaxed": 7.0}, "range_in_decades": 0.9, "H's_rate_over_D's": 2.0}, "400 °C": {"prefactor_THz": 8.0, "log10_of_the_rate_per_second": {"r²SCAN": 8.0, "HSE06": 8.1, "DD-PBE0": 8.0, "HISS": 7.5, "HSE06, relaxed": 8.2}, "range_in_decades": 0.7, "H's_rate_over_D's": 1.7}}}, {"hop": "the proton moves to another O", "saddles_on_the_way": 1, "H_moves_Å": [1.65], "film's_change": {"furthest_move": "O by 0.46 Å", "bonds_made": "1 In–O"}, "saddle": {"its_unstable_mode_moves_most": "H", "hydrogen": [{"nearest_O_Å": 1.136, "next_O_Å": 1.41, "between_those_O_Å": 2.54, "nearest_O's_metals": "Ge at 1.81 Å (4 O), In at 2.20 Å (6 O), In at 2.41 Å (6 O)", "Bader_charge_e": 0.63}], "atoms_within_3.5_Å_of_the_moving_H_xyz": "H 0.00 0.00 0.00; O 0.33 0.37 1.02; O -0.59 -0.56 -1.15; O 0.32 2.05 -0.97; Ge 1.88 1.27 1.20; O -2.39 0.95 0.25; In -0.63 -2.58 -0.25; In -1.56 1.38 -1.76; O 1.17 -2.23 1.08; In -1.28 1.61 1.87; O 2.93 0.76 -0.08; O -2.13 -1.87 1.09; In 0.69 -1.11 2.89; In 2.10 1.57 -1.89; O 2.33 -0.72 -2.18; Ge -3.20 -0.53 0.66; In 0.03 -1.24 -3.11; O -1.30 -0.36 3.14; In 3.19 -1.39 -0.33", "imaginary_wavenumber_cm⁻¹": 617}, "end": {"hydrogen_is": "a hydroxyl", "hydrogen": [{"nearest_O_Å": 1.01, "next_O_Å": 1.55, "between_those_O_Å": 2.52, "nearest_O's_metals": "In at 2.13 Å (6 O), In at 2.18 Å (5 O), In at 2.23 Å (6 O)", "Bader_charge_e": 0.63}]}, "end_over_the_start_eV": {"r²SCAN": 0.34, "HSE06": 0.38, "DD-PBE0": 0.39, "HISS": 0.46, "HSE06, relaxed": 0.38}, "barrier_eV": {"r²SCAN": 0.78, "HSE06": 0.88, "DD-PBE0": 0.9, "HISS": 1.06, "HSE06, relaxed": 0.79}, "barrier's_range_across_methods": {"eV": 0.29, "percent_of_their_mean": 33}, "zero-point_change_eV": -0.15, "rates": {"100 °C": {"prefactor_THz": 2300.0, "log10_of_the_rate_per_second": {"r²SCAN": 4.9, "HSE06": 3.4, "DD-PBE0": 3.2, "HISS": 1.0, "HSE06, relaxed": 4.7}, "range_in_decades": 3.9, "H's_rate_over_D's": 3.5}, "250 °C": {"prefactor_THz": 670.0, "log10_of_the_rate_per_second": {"r²SCAN": 7.4, "HSE06": 6.3, "DD-PBE0": 6.2, "HISS": 4.6, "HSE06, relaxed": 7.2}, "range_in_decades": 2.8, "H's_rate_over_D's": 2.5}, "400 °C": {"prefactor_THz": 360.0, "log10_of_the_rate_per_second": {"r²SCAN": 8.7, "HSE06": 7.9, "DD-PBE0": 7.8, "HISS": 6.6, "HSE06, relaxed": 8.6}, "range_in_decades": 2.2, "H's_rate_over_D's": 2.1}}}, {"hop": "the proton moves to another O", "saddles_on_the_way": 1, "H_moves_Å": [3.21], "film's_change": {"furthest_move": "O by 0.40 Å", "bonds_made": "1 In–O"}, "saddle": {"its_unstable_mode_moves_most": "H", "hydrogen": [{"nearest_O_Å": 1.243, "next_O_Å": 1.25, "between_those_O_Å": 2.46, "nearest_O's_metals": "In at 2.22 Å (5 O), In at 2.35 Å (6 O), In at 2.42 Å (6 O), In at 2.57 Å (6 O)", "Bader_charge_e": 0.57}], "atoms_within_3.5_Å_of_the_moving_H_xyz": "H 0.00 0.00 0.00; O -0.17 -0.78 0.95; O -0.16 0.93 -0.82; In -1.14 1.34 1.22; In 0.49 -2.16 -0.65; O -1.47 -1.86 -1.19; O -2.72 0.43 0.16; In -2.00 0.37 -1.86; O 0.83 1.81 1.98; O 2.14 -1.09 -1.55; In 2.56 1.20 1.04; In -2.55 -1.65 0.56; In 0.79 2.32 -2.12; O 3.01 -0.93 0.89; O 2.31 2.44 -0.63", "imaginary_wavenumber_cm⁻¹": 1249}, "end": {"hydrogen_is": "a hydroxyl", "hydrogen": [{"nearest_O_Å": 0.977, "next_O_Å": 1.98, "between_those_O_Å": 2.95, "nearest_O's_metals": "In at 2.19 Å (5 O), In at 2.25 Å (6 O), In at 2.39 Å (6 O)", "Bader_charge_e": 0.59}]}, "end_over_the_start_eV": {"r²SCAN": -0.09, "HSE06": -0.07, "DD-PBE0": -0.06, "HISS": 0.0, "HSE06, relaxed": -0.07}, "barrier_eV": {"r²SCAN": 1.06, "HSE06": 1.11, "DD-PBE0": 1.12, "HISS": 1.24, "HSE06, relaxed": 1.11}, "barrier's_range_across_methods": {"eV": 0.18, "percent_of_their_mean": 16}, "zero-point_change_eV": -0.14, "rates": {"100 °C": {"prefactor_THz": 2500.0, "log10_of_the_rate_per_second": {"r²SCAN": 1.1, "HSE06": 0.4, "DD-PBE0": 0.2, "HISS": -1.3, "HSE06, relaxed": 0.4}, "range_in_decades": 2.4, "H's_rate_over_D's": 7.5}, "250 °C": {"prefactor_THz": 430.0, "log10_of_the_rate_per_second": {"r²SCAN": 4.4, "HSE06": 3.9, "DD-PBE0": 3.8, "HISS": 2.7, "HSE06, relaxed": 4.0}, "range_in_decades": 1.7, "H's_rate_over_D's": 3.6}, "400 °C": {"prefactor_THz": 200.0, "log10_of_the_rate_per_second": {"r²SCAN": 6.3, "HSE06": 6.0, "DD-PBE0": 5.9, "HISS": 5.0, "HSE06, relaxed": 6.0}, "range_in_decades": 1.3, "H's_rate_over_D's": 2.7}}}]}, {"charge": "−1", "start": {"hydrogen_is": "H on metal", "hydrogen": [{"nearest_O_Å": 2.523, "its_metals": "In at 1.70 Å (4 O)", "Bader_charge_e": -0.34}]}, "search": "22 relaxations at neighbouring places, 23 NEBs and 36 saddles", "ionising": "It can give electrons to the conduction band, as it becomes a hydroxyl. In r²SCAN the lowest such way found has its top 1.62 eV over the start. That is only an upper bound, and has no rate, since the band lies well over its true edge at this k-point.", "hops": [{"hop": "from H on metal to a hydroxyl", "saddles_on_the_way": 1, "H_moves_Å": [1.93], "film's_change": {"furthest_move": "O by 0.84 Å", "move_over_0.5_Å": "1 O"}, "saddle": {"its_unstable_mode_moves_most": "H", "hydrogen": [{"nearest_O_Å": 1.539, "its_metals": "In at 1.75 Å (3 O)", "Bader_charge_e": -0.04}], "atoms_within_3.5_Å_of_the_moving_H_xyz": "H 0.00 0.00 0.00; O 0.42 -0.19 -1.47; In -0.65 1.09 1.20; In 1.02 -2.18 -1.08; O -0.68 2.55 -0.53; In -1.60 -0.40 -2.33; O -0.20 -2.42 1.55; O 1.46 -0.26 2.68; O 2.24 -2.13 0.63; O -3.04 0.32 -0.84; Ge 1.40 -1.92 2.15; In 2.28 0.68 -2.21; O -0.97 -2.57 -1.85; O 1.64 2.82 0.77; O -2.60 1.90 1.35", "imaginary_wavenumber_cm⁻¹": 714}, "end": {"hydrogen_is": "a hydroxyl", "hydrogen": [{"nearest_O_Å": 0.981, "next_O_Å": 2.32, "between_those_O_Å": 2.95, "nearest_O's_metals": "In at 2.22 Å (5 O), In at 2.28 Å (6 O), In at 2.31 Å (6 O)", "Bader_charge_e": 0.5}], "trapped_electrons": {"of_the_highest_filled_level": "In with 3 O has 22% (and gains 0.70 e)"}}, "end_over_the_start_eV": {"r²SCAN": -0.32, "HSE06": -0.26, "DD-PBE0": -0.19, "HISS": 0.05, "HSE06, relaxed": -0.3}, "barrier_eV": {"r²SCAN": 0.42, "HSE06": 0.43, "DD-PBE0": 0.45, "HISS": 0.51, "HSE06, relaxed": 0.44}, "barrier's_range_across_methods": {"eV": 0.09, "percent_of_their_mean": 21}, "repeats": [{"method": "Exact exchange with RPA correlation in our DFT code, on r²SCAN's orbitals, with a screening cutoff of 200 eV and at the same k-point and structures. The program warns of so coarse a mesh, but in one InGaZnO₄ cell a 2×2×2 one moved a level and two barriers by under 0.01 eV (about 1% of a barrier).", "barrier_eV": 0.52}], "zero-point_change_eV": -0.05, "rates": {"100 °C": {"prefactor_THz": 23.0, "log10_of_the_rate_per_second": {"HSE06": 7.5, "DD-PBE0": 7.3, "HISS": 6.5, "HSE06, relaxed": 7.5}, "range_in_decades": 1.0, "H's_rate_over_D's": 2.1}, "250 °C": {"prefactor_THz": 15.0, "log10_of_the_rate_per_second": {"HSE06": 9.0, "DD-PBE0": 8.9, "HISS": 8.3, "HSE06, relaxed": 9.0}, "range_in_decades": 0.7, "H's_rate_over_D's": 1.7}, "400 °C": {"prefactor_THz": 12.0, "log10_of_the_rate_per_second": {"HSE06": 9.9, "DD-PBE0": 9.8, "HISS": 9.3, "HSE06, relaxed": 9.8}, "range_in_decades": 0.6, "H's_rate_over_D's": 1.6}}, "notes": ["At the saddle, in r²SCAN, the highest filled level lies over the conduction edge or within 0.3 eV of it, so in a larger cell the band may take its electrons.", "At the end, in r²SCAN, HSE06, HISS and relaxed HSE06, the highest filled level lies over the conduction edge or within 0.3 eV of it, so in a larger cell the band may take its electrons."]}, {"hop": "H moves among the metals, but ends on the same ones", "saddles_on_the_way": 2, "at_the_highest": "a rearrangement on the way", "H_moves_Å": [2.03], "film's_change": {"furthest_move": "O by 2.03 Å", "move_over_0.5_Å": "4 O, 2 In and 1 Ge", "bonds_broken": "3 In–O and 2 Ge–O", "bonds_made": "4 In–O and 1 Ge–O"}, "saddle": {"its_unstable_mode_moves_most": "O", "hydrogen": [{"nearest_O_Å": 2.451, "its_metals": "In at 1.75 Å (5 O)", "Bader_charge_e": -0.38}], "moving_O's_metals": "Ge at 1.74 Å (4 O), In at 2.12 Å (5 O), In at 2.51 Å (5 O)", "atoms_within_3.5_Å_of_the_moving_O_xyz": "O 0.00 0.00 0.00; Ge 1.00 -1.34 -0.50; In 0.02 1.25 1.71; Ge -1.95 -1.42 -0.46; In -0.73 1.81 -1.58; O -0.41 -2.10 -1.34; H -1.42 0.30 -2.14; O -0.20 2.71 0.28; O -2.75 0.08 0.11; O 1.97 0.41 2.07; O 1.73 -2.21 0.79; O 2.03 -0.98 -1.87; O -1.33 0.09 2.82; O -1.92 -2.56 0.89", "imaginary_wavenumber_cm⁻¹": 137}, "end": {"hydrogen_is": "H on metal", "hydrogen": [{"nearest_O_Å": 2.466, "its_metals": "In at 1.70 Å (4 O)", "Bader_charge_e": -0.3}]}, "end_over_the_start_eV": {"r²SCAN": 0.27, "HSE06": 0.19, "DD-PBE0": 0.17, "HISS": -0.03, "HSE06, relaxed": 0.18}, "barrier_eV": {"r²SCAN": 0.61, "HSE06": 0.58, "DD-PBE0": 0.57, "HISS": 0.53, "HSE06, relaxed": 0.58}, "barrier's_range_across_methods": {"eV": 0.08, "percent_of_their_mean": 13}, "zero-point_change_eV": 0.0, "rates": {"100 °C": {"prefactor_THz": 9.1, "log10_of_the_rate_per_second": {"r²SCAN": 4.8, "HSE06": 5.1, "DD-PBE0": 5.2, "HISS": 5.8, "HSE06, relaxed": 5.1}, "range_in_decades": 1.0, "H's_rate_over_D's": 1.0}, "250 °C": {"prefactor_THz": 9.6, "log10_of_the_rate_per_second": {"r²SCAN": 7.1, "HSE06": 7.4, "DD-PBE0": 7.4, "HISS": 7.9, "HSE06, relaxed": 7.4}, "range_in_decades": 0.7, "H's_rate_over_D's": 1.0}, "400 °C": {"prefactor_THz": 9.7, "log10_of_the_rate_per_second": {"r²SCAN": 8.4, "HSE06": 8.6, "DD-PBE0": 8.7, "HISS": 9.0, "HSE06, relaxed": 8.6}, "range_in_decades": 0.6, "H's_rate_over_D's": 1.0}}}]}], "note_on_the_runs": "A run of rough relaxations has up to four, with the time of all and the steps of the longest.", "run_times": ["rough r²SCAN relaxations of a search, in our DFT code, 11 runs (156 atoms): 220 to 1,714 s each on 4 vCPUs (AMD EPYC, Intel Xeon).", "rough r²SCAN bands, with their saddles and descents, in our DFT code, 42 runs (156 atoms): 553 to 5,412 s each on 4 vCPUs (AMD EPYC, Intel Xeon).", "r²SCAN saddle search and single point, in our DFT code, 6 runs (156 atoms): 202 to 315 s each on 8 vCPUs (AMD EPYC, AMD EPYC 9755, Intel Xeon).", "single points in HSE06, DD-PBE0, HISS, with the search for lower states, in our DFT code, 10 runs (156 atoms): 36 to 91 s each on one H100.", "HSE06 saddle search and single point, in our DFT code, 5 runs (156 atoms): 27 to 56 s each on one H100.", "r²SCAN relaxation and single point, in our DFT code, 5 runs (156 atoms): 186 to 540 s each on 8 vCPUs (Intel Xeon).", "HSE06 relaxation and single point, in our DFT code, 5 runs (156 atoms): 21 to 39 s each on one H100.", "the whole cell's rough r²SCAN force constants, by finite differences, in our DFT code, 7 runs (156 atoms): 143 to 166 s each on one H100.", "single point with r²SCAN, then the RPA, in our DFT code, 4 runs (156 atoms): 82 to 89 s each on one H100."]}